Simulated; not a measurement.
{"material": "amorphous SiO₂/largely crystalline HfO₂ with an oxide layer of 50% Ce and 50% Zr", "family": "dipole layers between amorphous silica and largely crystalline hafnia", "design": {"dopant": "Ce", "codopant": "Zr", "share": 50}, "added_cations_1e14_per_cm2": {"Ce": 3.63, "Zr": 3.63}, "method": "Learned potentials made this structure. NEP89 quenched the two films, and PET-MAD relaxed them, and then, with every mass set to 25 u, melted the middle of the stack at 5000 K, held it at 3200 K for 4.5 ps, cooled it to 1400 K in 9 ps and then to 100 K, and relaxed it. r²SCAN at 500 eV (PAW, Γ point, dipole correction) then relaxed it for up to 12 steps, towards 0.12 eV/Å. Atoms tagged 0 stayed where the potentials put them, and those tagged 2 moved as one body. The undoped stacks' and crystalline oxides' values were calculated beforehand in the DFT code, with the same PAW files. A threshold shift is the vacuum step of a blank, which is the same stack with a layer of HfO₂, less this stack's.", "check_against_measurements": "This method missed its check: for six elements, differences between mean shifts were 0.32 V off, where 0.25 was allowed and predicting no change gives 0.44. That supports a large change's direction, and not its size. The other quantities are unchecked. No measured shift was compared for Ce. No measured shift was compared for Zr.", "limits": "There is no silicon channel, gate metal or fixed charge, and the layer was put at the interface by hand. The potentials have no explicit long-range electrostatics. PET-MAD's energies favour large dipoles more than r²SCAN's do, so it probably exaggerates differences between layers. The slab's free faces can set its gap. The melt's height is fixed by an assumed volume for each oxide, which the added thickness mostly repeats.", "note": "This is one small glass. Its step scatters from glass to glass by 0.6 to 1.2 V, depending on the layer, so only the mean of many is a prediction. A state's shares are as the DFT code divides it among the atoms, and another division would give other shares.", "zero_of_the_shifts": "The blank only adds HfO₂ to HfO₂, which should shift nothing, yet its vacuum step lies 0.26 ± 0.05 V from that of the stack with no layer, for an unknown cause. So the zero of these shifts is unsure by about that much, and those from the blank were mostly more negative than the measured ones.", "threshold_shift_of_all_cells_V": {"mean": -0.404, "standard_error": 0.06, "cells": 124, "mean_from_the_stack_with_no_layer": -0.144}, "r2SCAN": {"vacuum_step_hafnia_less_silica_eV": -0.799, "slab_gap_eV": 1.181, "highest_filled_state_shares": {"O": 0.95, "Si": 0.0, "Hf": 0.05, "Ce": 0.0, "Zr": 0.0}, "lowest_empty_state_shares": {"O": 0.05, "Si": 0.0, "Hf": 0.0, "Ce": 0.95, "Zr": 0.0}, "threshold_shift_V": -0.468, "largest_force_left_eV_per_angstrom": 0.083, "dopants": {"Ce": {"effective_coordination_number": 5.31, "oxygen_bond_angstrom": 2.238, "share_of_its_oxygens_on_Si": 0.25, "share_of_its_oxygens_on_Hf": 0.6}, "Zr": {"effective_coordination_number": 5.14, "oxygen_bond_angstrom": 2.074, "share_of_its_oxygens_on_Si": 0.57, "share_of_its_oxygens_on_Hf": 0.33}}, "Si_O_Si_bridges": 40, "oxygens_on_one_Si": 16, "O_O_bonds": 0}, "structure_from_the_learned_potentials": {"cell_angstrom": [10.5, 10.5, 29.0], "elements": "O O Si O O O O O O Si Si O Si Si Si O O O Si O O O Si O O O Si Si O O Si O O O Si O Si O O Si O O O O O Si O Si O Si Si O O Si Si Si O O O O O Si O O O O Si Si O O O O Hf O O Hf Hf O O Hf O O O Hf O O O O O O O O O Hf O O O Hf Hf O O Hf O Hf O O Hf O Hf O Hf O O O Hf O Hf Hf O O O O O Hf Hf O Hf Hf Hf Hf O O O O O O Hf O O O O Hf O O O O O Ce Zr O Zr Ce O O O Zr O O O O Ce Ce Zr O O O O O", "tags": "011110111000001011111011111000010110111000100010011000110110111011010101211221211111222112112222112221111222212121111222221121121111112211222222111111111111111111111111", "positions_angstrom": [[4.499, 5.243, 7.852], [1.938, 2.719, 9.624], [6.282, 6.918, 11.028], [8.889, 3.989, 16.458], [3.032, 8.423, 11.754], [5.368, 9.921, 7.681], [7.858, 6.98, 10.833], [7.667, 9.639, 10.421], [8.962, 3.725, 12.384], [0.792, 3.009, 8.502], [7.914, 2.068, 6.228], [8.447, 5.785, 8.361], [2.76, 0.124, 5.487], [0.438, 2.083, 5.717], [8.955, 6.508, 9.73], [2.792, 8.955, 5.074], [5.9, 6.503, 12.547], [9.902, 5.493, 10.521], [10.118, 4.801, 11.978], [9.651, 7.978, 9.501], [9.965, 0.05, 9.676], [0.823, 3.657, 5.333], [3.823, 8.242, 10.392], [5.995, 1.058, 9.678], [9.707, 9.241, 11.983], [3.866, 1.639, 15.172], [1.681, 2.731, 11.247], [3.788, 9.513, 7.875], [1.086, 4.467, 7.783], [6.609, 2.054, 5.223], [2.963, 7.455, 5.905], [3.849, 4.397, 10.588], [4.731, 3.863, 5.597], [4.256, 1.848, 17.988], [4.345, 5.461, 9.464], [4.02, 1.155, 5.069], [4.014, 2.48, 16.517], [10.251, 5.825, 13.21], [5.438, 8.246, 10.629], [8.201, 5.135, 6.904], [9.337, 1.757, 5.474], [6.716, 5.608, 6.335], [0.433, 1.672, 11.454], [8.079, 3.522, 6.932], [2.84, 0.066, 7.107], [6.01, 0.874, 8.097], [3.454, 6.803, 9.74], [5.057, 2.26, 5.755], [9.622, 5.495, 6.134], [9.793, 1.523, 10.319], [6.978, 0.534, 10.838], [3.342, 8.028, 7.382], [1.396, 0.926, 5.027], [5.08, 5.308, 6.322], [3.387, 8.447, 13.333], [9.189, 9.584, 13.509], [7.493, 1.018, 7.418], [2.783, 2.329, 12.361], [4.915, 8.764, 13.674], [1.676, 6.366, 5.922], [5.869, 5.744, 9.986], [1.293, 9.724, 15.06], [9.89, 2.778, 9.296], [4.261, 6.503, 5.524], [3.458, 9.499, 9.45], [6.211, 3.754, 13.491], [0.707, 5.04, 6.271], [9.271, 9.269, 10.418], [0.707, 1.94, 7.299], [8.279, 1.6, 10.921], [5.08, 1.998, 7.368], [6.386, 0.886, 12.271], [9.023, 4.648, 22.434], [9.012, 7.479, 20.25], [0.131, 7.666, 18.263], [3.772, 2.062, 23.539], [7.272, 2.062, 23.541], [2.524, 3.226, 16.566], [5.521, 6.011, 23.914], [1.902, 8.856, 18.367], [8.988, 0.714, 13.705], [0.288, 3.326, 14.745], [2.076, 2.138, 19.702], [9.066, 8.86, 18.759], [0.268, 8.785, 22.158], [9.024, 3.206, 23.963], [3.771, 8.784, 22.155], [1.911, 7.533, 20.032], [7.549, 7.659, 18.2], [3.776, 6.062, 21.956], [5.314, 5.808, 15.094], [7.663, 2.44, 15.024], [7.266, 8.783, 22.156], [9.016, 9.897, 22.441], [7.27, 6.064, 21.956], [9.017, 0.762, 23.914], [3.844, 9.736, 18.42], [8.926, 3.72, 18.604], [5.519, 9.9, 22.444], [7.276, 3.534, 22.148], [2.021, 3.204, 23.957], [0.275, 1.05, 19.778], [5.608, 4.936, 20.301], [5.592, 3.578, 18.706], [8.943, 4.952, 20.262], [0.272, 6.065, 21.954], [5.524, 4.65, 22.432], [5.52, 0.766, 23.92], [0.268, 7.307, 23.544], [9.029, 10.19, 20.324], [3.77, 7.308, 23.544], [1.08, 5.988, 15.938], [9.016, 8.452, 23.968], [3.717, 4.556, 18.384], [6.821, 4.364, 15.384], [1.892, 4.893, 20.269], [7.272, 6.34, 19.788], [0.27, 2.061, 23.538], [2.019, 6.008, 23.91], [3.774, 3.532, 22.146], [2.02, 0.762, 23.911], [0.268, 0.814, 21.954], [7.862, 8.763, 13.864], [7.285, 1.053, 19.841], [7.266, 7.308, 23.545], [5.503, 2.177, 20.138], [1.803, 3.684, 18.489], [2.019, 9.896, 22.439], [5.81, 8.919, 18.175], [0.23, 6.336, 19.851], [2.002, 10.189, 20.219], [7.966, 5.974, 15.008], [5.611, 10.174, 20.245], [1.065, 0.857, 15.23], [3.777, 0.814, 21.957], [2.019, 8.451, 23.967], [3.854, 0.776, 19.776], [0.056, 2.395, 17.992], [7.267, 0.814, 21.957], [0.272, 3.534, 22.144], [5.517, 8.455, 23.973], [2.023, 4.648, 22.432], [9.02, 6.01, 23.912], [5.522, 3.208, 23.959], [10.332, 9.157, 14.601], [3.081, 6.934, 13.881], [9.074, 2.212, 20.056], [3.702, 6.338, 19.739], [9.981, 5.279, 15.089], [7.413, 10.212, 18.259], [2.202, 2.438, 14.334], [4.373, 4.82, 12.718], [1.104, 4.148, 11.78], [2.373, 9.584, 13.879], [7.3, 2.424, 18.284], [7.666, 2.285, 13.01], [0.19, 4.905, 18.386], [3.076, 4.285, 14.264], [0.173, 10.211, 18.277], [5.548, 7.504, 19.644], [9.599, 1.862, 15.877], [3.148, 6.046, 15.889], [6.339, 7.663, 14.543], [3.201, 7.218, 17.767], [5.744, 8.391, 16.301], [7.164, 4.941, 18.285], [5.295, 3.518, 16.522], [1.834, 9.008, 16.362]]}, "structure_after_r2SCAN": {"cell_angstrom": [10.5, 10.5, 29.0], "elements": "O O Si O O O O O O Si Si O Si Si Si O O O Si O O O Si O O O Si Si O O Si O O O Si O Si O O Si O O O O O Si O Si O Si Si O O Si Si Si O O O O O Si O O O O Si Si O O O O Hf O O Hf Hf O O Hf O O O Hf O O O O O O O O O Hf O O O Hf Hf O O Hf O Hf O O Hf O Hf O Hf O O O Hf O Hf Hf O O O O O Hf Hf O Hf Hf Hf Hf O O O O O O Hf O O O O Hf O O O O O Ce Zr O Zr Ce O O O Zr O O O O Ce Ce Zr O O O O O", "tags": "011110111000001011111011111000010110111000100010011000110110111011010101211221211111222112112222112221111222212121111222221121121111112211222222111111111111111111111111", "positions_angstrom": [[4.499, 5.243, 7.852], [1.94, 2.717, 9.623], [6.299, 6.892, 11.023], [8.849, 3.883, 16.454], [3.057, 8.391, 11.769], [5.368, 9.921, 7.681], [7.874, 6.968, 10.832], [7.678, 9.606, 10.316], [8.954, 3.648, 12.396], [0.792, 3.009, 8.502], [7.914, 2.068, 6.228], [8.447, 5.785, 8.361], [2.76, 0.124, 5.487], [0.438, 2.083, 5.717], [8.971, 6.475, 9.737], [2.792, 8.955, 5.074], [5.925, 6.437, 12.534], [9.875, 5.425, 10.535], [10.097, 4.736, 11.993], [9.694, 7.925, 9.499], [9.991, 0.012, 9.65], [0.823, 3.657, 5.333], [3.842, 8.236, 10.4], [5.992, 1.059, 9.678], [9.665, 9.194, 11.954], [3.838, 1.555, 15.152], [1.675, 2.688, 11.243], [3.788, 9.513, 7.875], [1.086, 4.467, 7.783], [6.609, 2.054, 5.223], [2.963, 7.455, 5.905], [3.871, 4.399, 10.594], [4.731, 3.863, 5.597], [4.199, 1.716, 17.981], [4.361, 5.457, 9.461], [4.02, 1.155, 5.069], [3.966, 2.371, 16.521], [10.216, 5.759, 13.229], [5.457, 8.23, 10.651], [8.201, 5.135, 6.904], [9.337, 1.757, 5.474], [6.716, 5.608, 6.335], [0.433, 1.626, 11.44], [8.079, 3.522, 6.932], [2.84, 0.066, 7.107], [6.01, 0.874, 8.097], [3.479, 6.8, 9.742], [5.057, 2.26, 5.755], [9.622, 5.495, 6.134], [9.802, 1.48, 10.298], [6.989, 0.48, 10.799], [3.342, 8.028, 7.382], [1.396, 0.926, 5.027], [5.08, 5.308, 6.322], [3.432, 8.387, 13.344], [9.192, 9.51, 13.494], [7.493, 1.018, 7.418], [2.783, 2.272, 12.343], [4.964, 8.692, 13.673], [1.676, 6.366, 5.922], [5.888, 5.74, 9.962], [1.303, 9.653, 15.05], [9.893, 2.751, 9.294], [4.261, 6.503, 5.524], [3.473, 9.49, 9.456], [6.201, 3.668, 13.477], [0.707, 5.04, 6.271], [9.28, 9.232, 10.376], [0.707, 1.94, 7.299], [8.287, 1.543, 10.905], [5.08, 1.998, 7.368], [6.41, 0.775, 12.252], [8.95, 4.526, 22.441], [8.942, 7.355, 20.265], [0.054, 7.537, 18.268], [3.698, 1.939, 23.546], [7.198, 1.94, 23.548], [2.478, 3.112, 16.555], [5.447, 5.888, 23.921], [1.82, 8.742, 18.38], [8.988, 0.635, 13.702], [0.264, 3.238, 14.742], [2.007, 2.01, 19.679], [8.99, 8.728, 18.778], [0.194, 8.662, 22.165], [8.951, 3.083, 23.97], [3.698, 8.661, 22.162], [1.832, 7.415, 20.038], [7.485, 7.528, 18.212], [3.702, 5.94, 21.962], [5.307, 5.685, 15.054], [7.639, 2.341, 15.022], [7.192, 8.66, 22.163], [8.943, 9.774, 22.448], [7.196, 5.941, 21.962], [8.944, 0.64, 23.92], [3.774, 9.598, 18.44], [8.858, 3.599, 18.615], [5.446, 9.778, 22.451], [7.203, 3.411, 22.154], [1.947, 3.081, 23.964], [0.203, 0.92, 19.79], [5.547, 4.815, 20.299], [5.53, 3.457, 18.722], [8.871, 4.828, 20.26], [0.198, 5.942, 21.961], [5.451, 4.528, 22.439], [5.447, 0.643, 23.927], [0.195, 7.185, 23.551], [8.953, 10.074, 20.33], [3.697, 7.186, 23.551], [1.06, 5.89, 15.938], [8.942, 8.329, 23.975], [3.655, 4.442, 18.392], [6.794, 4.25, 15.407], [1.821, 4.766, 20.266], [7.202, 6.214, 19.795], [0.196, 1.938, 23.544], [1.946, 5.886, 23.917], [3.7, 3.41, 22.152], [1.946, 0.639, 23.918], [0.194, 0.691, 21.961], [7.887, 8.677, 13.912], [7.211, 0.924, 19.849], [7.193, 7.185, 23.552], [5.419, 2.054, 20.146], [1.751, 3.567, 18.496], [1.946, 9.773, 22.446], [5.743, 8.788, 18.189], [0.158, 6.212, 19.857], [1.923, 10.068, 20.217], [7.934, 5.873, 15.025], [5.547, 10.048, 20.244], [1.053, 0.784, 15.207], [3.704, 0.691, 21.963], [1.946, 8.328, 23.973], [3.785, 0.647, 19.781], [-0.016, 2.27, 17.968], [7.194, 0.691, 21.964], [0.198, 3.411, 22.15], [5.443, 8.332, 23.98], [1.95, 4.525, 22.439], [8.947, 5.888, 23.919], [5.449, 3.085, 23.966], [10.372, 9.074, 14.537], [3.12, 6.876, 13.89], [9.018, 2.097, 20.053], [3.629, 6.215, 19.763], [9.956, 5.196, 15.102], [7.332, 10.084, 18.267], [2.192, 2.367, 14.308], [4.388, 4.777, 12.732], [1.089, 4.091, 11.807], [2.434, 9.526, 13.918], [7.23, 2.301, 18.303], [7.661, 2.194, 13.005], [0.13, 4.778, 18.387], [3.078, 4.208, 14.251], [0.089, 10.092, 18.285], [5.48, 7.375, 19.644], [9.598, 1.786, 15.875], [3.145, 5.962, 15.909], [6.353, 7.557, 14.557], [3.113, 7.086, 17.761], [5.676, 8.204, 16.317], [7.1, 4.819, 18.269], [5.24, 3.418, 16.523], [1.779, 8.945, 16.379]]}, "run_times": ["melt and quench of 2 cells with the learned potential PET-MAD, 64 runs (168 atoms): 3,961 to 6,236 s each on 4 vCPUs (AMD EPYC, Intel Xeon).", "r²SCAN relaxation, 126 runs (168 atoms): 419 to 7,261 s each on 16 vCPUs (AMD EPYC, Intel Xeon).", "HSE06 single point, 4 runs (168 atoms): 572 to 2,660 s each on 16 vCPUs (AMD EPYC, Intel Xeon).", "r²SCAN relaxation, with no result as it passed its time limit: 21,604 s on 16 vCPUs (AMD EPYC)."]}